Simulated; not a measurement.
{"material": "amorphous SiO₂/largely crystalline HfO₂ with an oxide layer of 75% Lu and 25% Al", "family": "dipole layers between amorphous silica and largely crystalline hafnia", "design": {"dopant": "Al", "codopant": "Lu", "share": 75}, "added_cations_1e14_per_cm2": {"Al": 1.81, "Lu": 5.44}, "method": "Learned potentials made this structure. NEP89 quenched the two films, and PET-MAD relaxed them, and then, with every mass set to 25 u, melted the middle of the stack at 5000 K, held it at 3200 K for 4.5 ps, cooled it to 1400 K in 9 ps and then to 100 K, and relaxed it. r²SCAN at 500 eV (PAW, Γ point, dipole correction) then relaxed it for up to 12 steps, towards 0.12 eV/Å. Atoms tagged 0 stayed where the potentials put them, and those tagged 2 moved as one body. The undoped stacks' and crystalline oxides' values were calculated beforehand in the DFT code, with the same PAW files. A threshold shift is the vacuum step of a blank, which is the same stack with a layer of HfO₂, less this stack's.", "check_against_measurements": "This method missed its check: for six elements, differences between mean shifts were 0.32 V off, where 0.25 was allowed and predicting no change gives 0.44. That supports a large change's direction, and not its size. The other quantities are unchecked. Measured with Al alone, in other stacks: +40 mV for each 10¹⁴/cm² (Suarez-Segovia et al., IEEE Electron Device Letters), and +0.12 V for 0.56 nm of its oxide (Zheng et al., IEEE Transactions on Electron Devices, 2022). No measured shift was compared for Lu.", "limits": "There is no silicon channel, gate metal or fixed charge, and the layer was put at the interface by hand. The potentials have no explicit long-range electrostatics. PET-MAD's energies favour large dipoles more than r²SCAN's do, so it probably exaggerates differences between layers. The slab's free faces can set its gap. The melt's height is fixed by an assumed volume for each oxide, which the added thickness mostly repeats.", "note": "This is one small glass. Its step scatters from glass to glass by 0.6 to 1.2 V, depending on the layer, so only the mean of many is a prediction. A state's shares are as the DFT code divides it among the atoms, and another division would give other shares.", "zero_of_the_shifts": "The blank only adds HfO₂ to HfO₂, which should shift nothing, yet its vacuum step lies 0.26 ± 0.05 V from that of the stack with no layer, for an unknown cause. So the zero of these shifts is unsure by about that much, and those from the blank were mostly more negative than the measured ones. This layer's mean shift is negative from the blank and positive from the stack with no layer, so the calculation doesn't show which way it moves a threshold.", "threshold_shift_of_all_cells_V": {"mean": -0.116, "standard_error": 0.075, "cells": 128, "mean_from_the_stack_with_no_layer": 0.149}, "r2SCAN": {"vacuum_step_hafnia_less_silica_eV": -1.124, "slab_gap_eV": 4.36, "highest_filled_state_shares": {"O": 0.92, "Si": 0.01, "Hf": 0.03, "Lu": 0.04, "Al": 0.0}, "lowest_empty_state_shares": {"O": 0.44, "Si": 0.0, "Hf": 0.54, "Lu": 0.02, "Al": 0.0}, "threshold_shift_V": 0.07, "largest_force_left_eV_per_angstrom": 0.101, "dopants": {"Al": {"effective_coordination_number": 4.12, "oxygen_bond_angstrom": 1.799, "share_of_its_oxygens_on_Si": 0.22, "share_of_its_oxygens_on_Hf": 0.67}, "Lu": {"effective_coordination_number": 4.88, "oxygen_bond_angstrom": 2.175, "share_of_its_oxygens_on_Si": 0.29, "share_of_its_oxygens_on_Hf": 0.62}}, "Si_O_Si_bridges": 44, "oxygens_on_one_Si": 8, "O_O_bonds": 0}, "structure_from_the_learned_potentials": {"cell_angstrom": [10.5, 10.5, 29.0], "elements": "O Si O O O Si Si Si Si O O Si O O Si O O Si O O O Si O O O O O Si Si Si O O O O O Si O Si O Si O O O Si Si O O O Si Si O O Si O Si O O O O O O Si O O Si O O O O O O Si Hf O O Hf O Hf O Hf O O Hf O Hf O O O O O Hf Hf Hf O O Hf O O O Hf O Hf O Hf O O O O Hf Hf Hf Hf O Hf O O O Hf O O O O O Hf O Hf O O O O Hf O O O O Hf O O O O O Hf O O O O Lu O Al Lu O O Lu Al O O O Lu O Lu Lu O O O", "tags": "00010110100001111010110111100011010001011100000110011110100001100101011122221121112222111111222122112222111122111222211221212211111221112122221111111111111111111111", "positions_angstrom": [[9.705, 2.914, 5.319], [5.353, 4.503, 6.73], [2.316, 9.972, 5.844], [6.258, 3.508, 10.577], [0.91, 6.389, 7.66], [8.893, 6.337, 12.158], [5.398, 8.836, 11.095], [0.956, 6.766, 6.061], [2.725, 7.319, 11.386], [6.154, 0.969, 7.926], [7.594, 1.298, 5.757], [10.492, 2.656, 8.47], [0.578, 3.699, 7.374], [6.858, 8.444, 10.458], [5.006, 2.561, 11.052], [1.727, 7.262, 10.108], [1.862, 10.132, 10.387], [9.18, 1.547, 6.096], [5.078, 10.031, 10.093], [6.654, 5.392, 6.351], [1.204, 3.731, 11.804], [1.795, 9.972, 11.998], [1.204, 1.643, 8.848], [0.272, 10.282, 12.509], [9.946, 7.24, 12.94], [5.549, 1.653, 12.211], [7.448, 6.463, 12.942], [7.882, 5.614, 7.356], [3.874, 9.891, 6.381], [2.011, 6.292, 8.846], [2.664, 5.826, 12.135], [6.313, 6.106, 9.996], [5.508, 2.968, 6.213], [4.24, 7.674, 10.984], [10.183, 0.298, 5.746], [0.75, 9.684, 6.309], [4.953, 0.424, 5.678], [7.507, 7.167, 9.692], [9.308, 1.839, 7.694], [2.506, 4.443, 11.171], [9.863, 0.231, 10.117], [3.799, 3.583, 11.502], [0.666, 5.363, 5.237], [6.073, 1.426, 6.36], [3.725, 6.947, 6.543], [9.153, 5.271, 6.512], [5.13, 4.514, 8.351], [2.268, 4.859, 9.614], [10.127, 3.558, 11.398], [10.303, 4.247, 6.053], [4.221, 5.457, 6.086], [9.995, 3.436, 9.789], [0.796, 0.122, 9.277], [8.32, 10.482, 12.497], [6.318, 4.604, 9.437], [3.804, 10.355, 7.945], [9.658, 2.152, 12.028], [2.442, 7.147, 5.607], [4.506, 8.368, 6.306], [0.769, 9.697, 7.943], [0.193, 8.203, 5.844], [7.185, 7.136, 14.435], [5.282, 9.339, 12.641], [7.91, 7.113, 8.007], [4.909, 0.551, 8.894], [2.11, 8.41, 12.384], [7.689, 4.542, 8.577], [4.428, 1.886, 9.677], [3.37, 6.848, 8.139], [2.826, 0.301, 12.836], [8.811, 6.796, 10.57], [9.555, 0.578, 11.691], [0.952, 6.536, 23.324], [0.943, 2.534, 21.756], [0.952, 5.059, 21.94], [4.45, 1.282, 23.336], [9.657, 1.273, 15.86], [6.228, 10.356, 18.226], [2.701, 5.385, 23.756], [1.024, 7.772, 19.498], [2.754, 3.855, 20.142], [0.92, 9.286, 18.208], [6.199, 3.945, 22.23], [6.202, 0.134, 23.763], [0.948, 1.279, 23.336], [7.948, 10.312, 21.942], [4.349, 1.336, 17.802], [4.506, 9.093, 17.85], [2.714, 1.387, 19.872], [2.77, 3.231, 15.244], [4.402, 2.534, 19.561], [7.964, 2.276, 16.387], [7.95, 6.535, 23.327], [4.446, 7.783, 21.748], [0.95, 10.314, 21.934], [9.612, 5.778, 16.714], [2.698, 2.576, 23.71], [7.945, 2.535, 21.75], [6.15, 1.257, 19.68], [6.26, 5.155, 18.585], [6.202, 7.825, 23.704], [7.949, 1.284, 23.334], [4.451, 10.31, 21.947], [2.7, 3.943, 22.234], [8.056, 6.115, 18.313], [0.914, 1.382, 17.908], [6.767, 0.602, 16.517], [6.173, 6.472, 20.119], [6.199, 9.197, 22.232], [9.699, 9.2, 22.22], [4.358, 7.545, 16.206], [4.518, 7.69, 19.599], [6.183, 9.008, 20.0], [4.45, 6.53, 23.331], [2.693, 7.828, 23.701], [9.692, 2.579, 23.712], [7.945, 7.785, 21.741], [1.134, 2.729, 19.527], [2.811, 8.964, 20.053], [9.701, 5.39, 23.754], [4.449, 5.059, 21.941], [4.408, 4.123, 18.141], [9.7, 7.83, 23.691], [9.805, 10.233, 17.356], [4.446, 2.531, 21.751], [2.698, 9.196, 22.226], [2.813, 6.542, 19.166], [1.512, 3.985, 17.94], [9.705, 3.38, 20.032], [7.407, 8.748, 14.362], [7.874, 7.752, 19.567], [9.701, 0.135, 23.752], [6.2, 5.384, 23.755], [8.555, 1.197, 18.352], [7.956, 9.148, 18.082], [7.854, 2.51, 19.63], [2.695, 0.133, 23.755], [9.679, 8.535, 20.123], [7.949, 5.062, 21.939], [0.952, 7.784, 21.738], [6.197, 2.576, 23.705], [9.698, 3.947, 22.235], [6.171, 3.782, 20.157], [0.204, 6.587, 18.181], [8.294, 6.506, 15.448], [9.298, 4.753, 12.049], [2.69, 10.459, 18.39], [7.085, 3.37, 17.901], [3.898, 9.785, 13.773], [0.735, 2.909, 16.22], [6.638, 2.56, 14.932], [3.096, 5.993, 16.408], [2.374, 5.169, 14.583], [2.883, 5.117, 18.079], [0.546, 5.082, 15.373], [5.688, 6.805, 14.983], [10.028, 9.042, 15.88], [6.538, 0.569, 13.661], [4.696, 0.448, 14.78], [4.65, 2.195, 15.825], [9.465, 9.004, 13.925], [9.326, 3.812, 16.749], [5.216, 6.706, 17.877], [3.353, 8.555, 14.88]]}, "structure_after_r2SCAN": {"cell_angstrom": [10.5, 10.5, 29.0], "elements": "O Si O O O Si Si Si Si O O Si O O Si O O Si O O O Si O O O O O Si Si Si O O O O O Si O Si O Si O O O Si Si O O O Si Si O O Si O Si O O O O O O Si O O Si O O O O O O Si Hf O O Hf O Hf O Hf O O Hf O Hf O O O O O Hf Hf Hf O O Hf O O O Hf O Hf O Hf O O O O Hf Hf Hf Hf O Hf O O O Hf O O O O O Hf O Hf O O O O Hf O O O O Hf O O O O O Hf O O O O Lu O Al Lu O O Lu Al O O O Lu O Lu Lu O O O", "tags": "00010110100001111010110111100011010001011100000110011110100001100101011122221121112222111111222122112222111122111222211221212211111221112122221111111111111111111111", "positions_angstrom": [[9.705, 2.914, 5.319], [5.353, 4.503, 6.73], [2.316, 9.972, 5.844], [6.325, 3.458, 10.538], [0.91, 6.389, 7.66], [9.085, 6.267, 11.98], [5.521, 8.829, 11.067], [0.956, 6.766, 6.061], [2.816, 7.334, 11.338], [6.154, 0.969, 7.926], [7.594, 1.298, 5.757], [10.492, 2.656, 8.47], [0.578, 3.699, 7.374], [6.989, 8.4, 10.481], [5.096, 2.523, 11.078], [1.767, 7.273, 10.102], [1.975, 10.152, 10.365], [9.18, 1.547, 6.096], [5.208, 9.99, 10.027], [6.654, 5.392, 6.351], [1.353, 3.596, 11.692], [1.947, 9.976, 11.979], [1.204, 1.643, 8.848], [0.426, 10.289, 12.482], [10.118, 7.238, 12.695], [5.668, 1.632, 12.23], [7.628, 6.339, 12.701], [7.882, 5.614, 7.356], [3.874, 9.891, 6.381], [2.011, 6.292, 8.846], [2.777, 5.815, 12.029], [6.342, 6.088, 10.005], [5.508, 2.968, 6.213], [4.333, 7.693, 10.95], [10.183, 0.298, 5.746], [0.75, 9.684, 6.309], [4.953, 0.424, 5.678], [7.562, 7.119, 9.674], [9.308, 1.839, 7.694], [2.609, 4.408, 11.104], [9.938, 0.169, 10.1], [3.93, 3.618, 11.505], [0.666, 5.363, 5.237], [6.073, 1.426, 6.36], [3.725, 6.947, 6.543], [9.153, 5.271, 6.512], [5.13, 4.514, 8.351], [2.304, 4.846, 9.57], [10.259, 3.487, 11.363], [10.303, 4.247, 6.053], [4.221, 5.457, 6.086], [10.003, 3.441, 9.774], [0.867, 0.109, 9.272], [8.465, 10.369, 12.443], [6.326, 4.59, 9.434], [3.804, 10.355, 7.945], [9.744, 2.098, 11.99], [2.442, 7.147, 5.607], [4.506, 8.368, 6.306], [0.769, 9.697, 7.943], [0.193, 8.203, 5.844], [7.431, 6.865, 14.236], [5.443, 9.356, 12.601], [7.91, 7.113, 8.007], [4.909, 0.551, 8.894], [2.234, 8.414, 12.363], [7.689, 4.542, 8.577], [4.428, 1.844, 9.738], [3.37, 6.848, 8.139], [2.959, 0.312, 12.841], [8.929, 6.659, 10.397], [9.681, 0.522, 11.667], [1.645, 6.386, 22.899], [1.636, 2.384, 21.331], [1.645, 4.909, 21.515], [5.143, 1.132, 22.911], [10.292, 1.041, 15.48], [6.928, 10.22, 17.798], [3.394, 5.235, 23.331], [1.686, 7.623, 19.062], [3.447, 3.747, 19.67], [1.63, 9.112, 17.74], [6.892, 3.795, 21.805], [6.895, -0.016, 23.338], [1.641, 1.129, 22.911], [8.641, 10.162, 21.517], [5.11, 1.184, 17.47], [5.177, 8.966, 17.479], [3.402, 1.25, 19.46], [3.315, 3.235, 14.945], [5.105, 2.366, 19.172], [8.586, 2.109, 15.993], [8.643, 6.385, 22.902], [5.139, 7.632, 21.324], [1.643, 10.164, 21.51], [10.159, 5.661, 16.309], [3.392, 2.426, 23.286], [8.638, 2.385, 21.326], [6.854, 1.092, 19.31], [6.915, 5.025, 18.166], [6.895, 7.675, 23.279], [8.642, 1.133, 22.91], [5.144, 10.16, 21.522], [3.393, 3.793, 21.81], [8.711, 5.931, 17.954], [1.545, 1.225, 17.53], [7.485, 0.324, 15.992], [6.834, 6.312, 19.718], [6.892, 9.047, 21.807], [10.392, 9.05, 21.796], [4.811, 7.433, 15.951], [5.192, 7.558, 19.213], [6.869, 8.86, 19.578], [5.143, 6.38, 22.906], [3.386, 7.678, 23.276], [10.385, 2.429, 23.287], [8.638, 7.635, 21.316], [1.8, 2.555, 19.119], [3.492, 8.843, 19.635], [10.394, 5.24, 23.329], [5.142, 4.909, 21.516], [5.043, 3.93, 17.654], [10.393, 7.68, 23.266], [10.442, 10.039, 16.996], [5.139, 2.381, 21.326], [3.391, 9.046, 21.802], [3.478, 6.395, 18.857], [2.113, 3.814, 17.558], [10.376, 3.191, 19.607], [7.602, 8.478, 14.31], [8.555, 7.596, 19.171], [10.394, -0.015, 23.327], [6.893, 5.233, 23.33], [9.138, 1.014, 17.916], [8.624, 8.983, 17.712], [8.511, 2.363, 19.212], [3.388, -0.017, 23.33], [10.363, 8.44, 19.696], [8.642, 4.912, 21.514], [1.645, 7.634, 21.313], [6.89, 2.426, 23.28], [10.391, 3.797, 21.81], [6.846, 3.642, 19.732], [0.798, 6.423, 17.81], [8.577, 6.18, 15.176], [9.523, 4.708, 12.041], [3.381, 10.315, 17.958], [7.695, 3.191, 17.486], [4.112, 9.869, 13.755], [1.334, 2.76, 15.838], [7.118, 2.487, 14.697], [3.575, 5.906, 16.225], [2.959, 5.176, 14.338], [3.487, 4.911, 17.842], [1.087, 5.027, 15.002], [5.905, 6.456, 14.647], [10.466, 8.665, 15.658], [6.771, 0.481, 13.652], [4.923, 0.518, 14.769], [5.161, 2.397, 15.663], [9.641, 8.893, 13.814], [9.93, 3.66, 16.328], [5.861, 6.568, 17.487], [3.7, 8.532, 14.788]]}, "run_times": ["melt and quench of 2 cells with the learned potential PET-MAD, 64 runs (164 atoms): 2,341 to 5,345 s each on 4 vCPUs (AMD EPYC, Intel Xeon).", "r²SCAN relaxation, 128 runs (164 atoms): 129 to 1,800 s each on 16 vCPUs (AMD EPYC, Intel Xeon).", "HSE06 single point, 4 runs (164 atoms): 453 to 1,175 s each on 16 vCPUs (AMD EPYC, Intel Xeon)."]}